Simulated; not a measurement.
{"formula": "BiCoSe", "space_group": "Pmn2_1", "property": "magnetic ground state among collinear orders", "method": {"name": "r²SCAN", "program": "dft", "known_error": "On metals of V to Ni other than oxides and halides in our tests, it told rightly whether a magnet has a net moment or is an antiferromagnet in 82 of 96, made strong magnets' net moments 14% too large on average, and gave moments to 13 of 22 that have no magnetic order. Its competing phases and elements may have used any of our builds. Put on one zero, their energies agreed within 0.13 meV per atom in nine of ten, but about one magnetic run in fifty ended in another state."}, "notes": ["The moments are spins alone, and a site's is that within a sphere whose radius is about 0.4 of its atom's shortest bond.", "The values with spin–orbit coupling rest on a further run, with no atom moved and the spins started along c. All the others leave it out.", "Plain r²SCAN's moments in the antiferromagnetic metals that we tested were about right where the measured ones are large, but 1 to 2 μB too high where those are about 2 μB or less. Plain r²SCAN also gives moments, small or large, to many metals that have no magnetic order.", "r²SCAN puts the magnetic metals Cr, Fe and Co too low in energy beside many of their compounds, so this crystal's energy above the hull may be too high."], "caution": "Some of these results are doubtful; see the notes after them.", "values": {"magnetic_order": "antiferromagnetic", "kind_of_order_is_decided_in_this_method": true, "net_moment_μB_per_formula_unit": 0.0, "site_moments_μB": {"Co": [0.58, -0.58]}, "with_spin_orbit": {"sizes_of_spin_moments_μB": {"Co": 0.62}}, "without_it_on_the_same_k_points": {"sizes_of_spin_moments_μB": {"Co": 0.58}}, "list_of_orders": [{"order": "the ground state's order (spins opposed in all of the Co–Co pairs at 3.77 Å, all at 5.15 Å and all at 6.12 Å)", "energy_meV_per_magnetic_atom": -5.5}, {"order": "spins opposed in all of the Co–Co pairs at 3.77 Å, half at 5.15 Å and all at 6.12 Å (0.5 μB on Co)", "energy_meV_per_magnetic_atom": -4.4}, {"order": "spins opposed in all of the Co–Co pairs at 3.77 Å, none at 5.15 Å and all at 6.12 Å (0.4 μB on Co)", "energy_meV_per_magnetic_atom": -2.4}, {"order": "spins opposed in all of the Co–Co pairs at 3.77 Å, none at 5.15 Å and none at 6.12 Å", "energy_meV_per_magnetic_atom": -0.4}, {"order": "parallel spins (0.2 μB on Co)", "energy_meV_per_magnetic_atom": 0}]}, "structure": {"cell": {"a": 3.773, "b": 5.176, "c": 6.139}, "sites": [["Bi", "2a", 0, 0.0278, 0], ["Co", "2a", 0, 0.283, 0.3616], ["Se", "2a", 0, 0.4604, 0.7225]], "relaxed_in": "r²SCAN", "starting_structure": "a calculated one from the Alexandria database"}, "ground_state": {"method": "r²SCAN", "program": "dft", "energy_above_hull_meV_per_atom": 98}, "notes_on_the_results": {"notes": ["By their coarse meshes of k-points, the list's energies can be several meV off.", "Spins are opposed in all of the Co–Co pairs at 3.77 Å and in half at 4.25 Å. The spins form (111) layers 1.2 to 1.5 Å apart, two up and two down. DFT often gives a metal weak moments that the real one lacks, so this one's may not be real.", "This is the lowest state found from 17 collinear starts. The list's distances and energies, per Co, are from rougher runs with fewer k-points, on the structure relaxed from parallel spins. With the two compared states relaxed and with the full k-points, this state lies 6.3 meV per Co below parallel spins. The list leaves out further states, from +0.1 up."]}}